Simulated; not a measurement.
{"formula": "TlBr2F", "space_group": "C2/m", "property": "band gap under pressure", "method": {"name": "r²SCAN+rVV10, from cells of slightly less and more volume with the shape and atoms relaxed, at 0 K", "program": "dft", "known_error": "In our tests of r²SCAN on nine mostly stiff crystals without moments, the gap's dE/d ln V was on average 1.0 eV from the measured one and its dE/dP 7 meV per GPa, though a soft crystal's error per GPa can be many times that."}, "notes": ["Its molecules, chains or layers are only weakly bound to one another, so the modulus, and any slope per GPa, is rough.", "The slopes leave out spin–orbit coupling, which can change them.", "The remaining notes are on the crystal's structure and ground state.", "The gap of a halide in r²SCAN+rVV10 is typically 25 to 35% too narrow, by our tests."], "caution": "Some of these results are doubtful; see the notes after them.", "values": {"gap_slope_with_pressure_meV_per_GPa": -219, "gap_slope_with_log_volume_eV": 2.23, "least_direct_gap_slope_with_log_volume_eV": 1.78, "hydrostatic_bulk_modulus_GPa": 10.2}, "structure": {"cell": {"a": 6.929, "b": 10.803, "c": 6.582, "beta": 107.95}, "sites": [["Tl", "4g", 0, 0.1647, 0], ["Br", "8j", 0.2393, 0.1689, 0.741], ["F", "4i", 0.1589, 0, 0.1794]], "relaxed_in": "r²SCAN+rVV10", "starting_structure": "a calculated one, made by putting other elements into a structure from the Materials Project or the Crystallography Open Database and relaxing it with the learned potential PET-OMat"}, "ground_state": {"method": "r²SCAN+rVV10", "program": "dft", "energy_above_hull_meV_per_atom": 43, "band_gap_eV": 1.87, "band_gap_with_spin_orbit_eV": 1.86, "magnetic_order": "none"}, "notes_on_the_results": {"notes": ["With 2% less and more volume (steps of 0.02 in ln V), and the shape and atoms relaxed, the pressure changes by +0.22 and −0.19 GPa, which is a bulk modulus of 10.2 GPa. Each 1% of volume changes a by 0.30%, b by −0.06% and c by 0.73%, and the angles too.", "The r²SCAN+rVV10 gap changes by −48 meV when squeezed and by +41 meV when stretched, so dE/d ln V is 2.23 eV and dE/dP is −219.5 meV per GPa.", "The least direct gap changes by −37 meV when squeezed and by +35 meV when stretched, so its dE/d ln V is 1.78 eV and its dE/dP is −175.0 meV per GPa.", "In this method a strain lowers the structure's energy, so it is mechanically unstable, and these results are for it with its symmetry kept.", "The remaining notes are on the crystal's structure and ground state.", "Another structure of this formula, one from Alexandria in space group Immm, lies 33 meV per atom below the crystal."]}, "run_times": {"this_property": ["r²SCAN+rVV10 relaxation in a fixed cell, 7 runs (8 atoms, 180 k-points): from 5 s (1 step) to 30 s (3 steps) on 16 vCPUs, summing to 2.0 min.", "r²SCAN+rVV10 single point with band energies, 3 runs (8 atoms, 45 k-points): from 12 s (bands at 56 k-points) to 13 s (bands at 57 k-points) on 4 vCPUs (Intel Xeon), summing to 38 s.", "Together these used 34 vCPU-minutes."]}}